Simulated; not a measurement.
{"formula": "BaAu2SnSe3S", "space_group": "P1", "property": "Bader charges", "method": {"name": "r²SCAN+rVV10, with Bader's analysis of the density", "program": "our DFT code", "known_error": "In our tests on over 100 crystals, our DFT code's and VASP's mean charges of an element differed by 0.01 e in the median, and by about 0.3 e at most, in perchlorates, where our DFT code's match a calculation with all the electrons."}, "notes": ["Sites are numbered by element in the order of the structure's list, and are given only where an element's atoms differ by 0.05 e or more.", "A Bader charge is not an oxidation state: in a salt it's usually smaller, and in an alloy it also counts how the atoms share the space.", "Our own script averages the atoms' charges, and gives any maximum of the density on a bond between two like atoms of a non-metal or metalloid to those atoms.", "The values leave out spin–orbit coupling."], "caution": "The crystal's structure or ground state is in some doubt; see the notes after the results.", "structure": {"cell": {"a": 6.632, "b": 6.685, "c": 6.706, "alpha": 103.27, "beta": 119.15, "gamma": 106.07}, "sites": [["Ba", "1a", 0, 0, 0], ["Au", "1a", 0.4979, 0.6773, 0.1761], ["Au", "1a", 0.5022, 0.3133, 0.837], ["Sn", "1a", 0.9932, 0.4906, 0.4942], ["Se", "1a", 0.0248, 0.4917, 0.8902], ["Se", "1a", 0.3996, 0.4912, 0.5414], ["Se", "1a", 0.9714, 0.8594, 0.4651], ["S", "1a", 0.6154, 0.1457, 0.1185]], "relaxed_in": "r²SCAN+rVV10", "starting_structure": "a calculated one from the Open Quantum Materials Database"}, "values": {"mean_charges_e": {"Ba": 1.54, "Au": -0.02, "Sn": 1.33, "Se": -0.67, "S": -0.81}, "charges_of_unlike_sites_e": {"Au1": -0.05, "Au2": 0.01}, "mean_basin_volumes_Å3": {"Ba": 28.8, "Au": 27.3, "Sn": 19.5, "Se": 31.2, "S": 28.3}}, "ground_state": {"method": "r²SCAN+rVV10", "program": "our DFT code", "energy_above_hull_meV_per_atom": 27, "magnetic_order": "none"}, "notes_on_the_results": {"notes": ["The remaining notes are on the crystal's structure and ground state.", "At its size, the gap in r²SCAN+rVV10 is typically 20 to 40% too narrow, by our tests, and can be under half the real one."]}, "run_times": {"this_property": ["Our DFT code, r²SCAN+rVV10 single point with Bader charges (8 atoms, 6×6×6 k-mesh): 24 s on 16 vCPUs (AMD EPYC)."]}}